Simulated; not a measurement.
{"formula": "Sc2O2Se", "space_group": "I4/mmm", "property": "refractive index and optical absorption", "method": {"name": "r²SCAN by independent particles, moved to HSE06's gap, without excitons, local fields, phonons or spin–orbit coupling", "program": "dft", "known_error": "In our tests on 54 crystals with direct gaps over 1.2 eV, it missed the refractive index measured below the gap by 3% on average, while Abbe numbers were about a quarter too high, and absorption near the edge was often only half the measured."}, "notes": ["The onsets share the error of HSE06's gap. In our tests on 150 semiconductors to which it gave 1 to 4 eV, HSE06 missed the measured gap by 0.3 eV on average, and was up to about 1 eV too narrow in ionic ones.", "The remaining notes are on the crystal's structure and ground state.", "The gap in r²SCAN is typically 20 to 30% too narrow, by our tests."], "caution": "Some of these results are doubtful; see the notes after them.", "values": {"refractive_index_at_long_wavelengths": 2.56, "electronic_permittivity": 6.54, "refractive_index_at_589_nm": 2.74, "refractive_index_at_589_nm_by_polarisation": {"across c": 2.86, "along c": 2.48}, "birefringence_at_long_wavelengths": 0.292, "birefringence_at_589_nm": 0.385, "abbe_number": null, "onset_of_direct_absorption_at_1_per_μm_eV": 3.09, "onset_above_band_gap_eV": 1.18, "onset_of_direct_absorption_at_10_per_μm_eV": 3.34, "direct_absorption_at_589_nm_per_μm": 0, "efficiency_of_an_ideal_solar_cell_0.5_μm_thick_by_direct_absorption_percent": 2.0}, "structure": {"cell": {"a": 3.609, "c": 11.331}, "sites": [["Sc", "4e", 0, 0, 0.3394], ["O", "4d", 0, 0.5, 0.25], ["Se", "2a", 0, 0, 0]], "relaxed_in": "r²SCAN", "starting_structure": "a calculated one from the Alexandria database"}, "ground_state": {"method": "r²SCAN", "program": "dft", "energy_above_hull_meV_per_atom": 67, "magnetic_order": "none"}, "notes_on_the_results": {"notes": ["Every transition is moved up by 0.59 eV, which makes the least direct gap 3.08 eV, as in HSE06. The band gap in HSE06 is 1.91 eV, and without phonons nothing is absorbed between the two.", "The transition across r²SCAN's least direct gap, at Γ, is allowed: its Kane energy 2|p|²/m is 3.76 eV, as a mean over polarisations (5.6 across c and 0.00 along c). That is summed over the 2 transitions within about 0.03 eV of the lowest.", "Some polarisation reaches 1 per μm at 3.08 eV, and at 3.52 eV all of them do, a spread of 0.44 eV. By axis, it is first reached at 3.08 eV across c and 3.52 eV along c.", "Up to 10 eV, the mean ε₂, smoothed by 0.1 eV, has peaks of 6.6 at 3.9 eV, 8.9 at 4.9 eV and 10 at 5.5 eV.", "The mean index rises by 0.1675 from 656 to 486 nm, for an Abbe number of 10.4, which doesn't count, since with phonons the crystal would absorb some of that light across its indirect gap.", "Sunlight (AM1.5G) offers 16.8 mA/cm² above the band gap of 1.91 eV, of which a film 500 nm thick on a mirror, with no reflection at its front, absorbs 1.4 by direct transitions. With only the radiative loss of a perfect absorber with that gap, a film's efficiency would be 2.0%. With so indirect a gap a real film also absorbs with a phonon's help, as silicon does, and could be far more efficient.", "The remaining notes are on the crystal's structure and ground state.", "Another structure of this formula, one built by analogy with a form of Sc₂O₂S, in space group P6_3/mmc, lies 67 meV per atom below the crystal."]}, "run_times": {"this_property": ["HSE06 single point with band energies (5 atoms, 147 k-points, bands at 6 k-points): 6 s on 16 vCPUs (AMD EPYC).", "r²SCAN single point with independent-particle optics (5 atoms, 243 k-points, 52 bands, k·p interpolation between the k-points): 29 s on 4 vCPUs (Intel Xeon).", "r²SCAN single point with independent-particle optics (5 atoms, 243 k-points, 1 k-point for the optics, 19 empty bands): 9 s on 4 vCPUs (Intel Xeon).", "Together these used 4.1 vCPU-minutes."]}}